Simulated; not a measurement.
{"formula": "Y5ON4", "space_group": "Immm", "property": "relaxed structure and formation energy", "method": {"name": "r²SCAN", "program": "dft", "known_error": "On compounds other than oxides and halides in our tests, it missed measured formation enthalpies by 0.06 eV per atom and volumes by 1.6% on average. Its competing phases and elements may have used one too. Put on one zero, their energies agreed within 0.13 meV per atom in nine of ten, but about one magnetic run in fifty ended in another state."}, "notes": ["A learned potential took the relaxation's first steps, and DFT finished it. No distortion of lower symmetry was looked for, except any that an order of spins or orbitals brings, so the crystal may be unstable against one.", "The hull is built from a list of measured and predicted phases of these elements, in the same method. Most of those were relaxed by a learned potential and then loosely by DFT, which in a few left the potential's cell as it was.", "In our tests the cohesive energies of 22 transition metals missed by 0.4 eV per atom on average, and a compound carries its elements' errors in proportion.", "The states at the Fermi level are averaged over about 0.1 eV.", "A label such as Y1 counts that element's sites, in the structure's order.", "The formation energy is relative to hcp Y (ferromagnetic in r²SCAN, unlike the real metal; the moments lower that metal by about 40 meV per Y atom), O₂ molecules and N₂ molecules.", "Our list of phases has no other structure of this formula, so none was compared."], "structure": {"cell": {"a": 3.447, "b": 4.865, "c": 17.254}, "sites": [["Y", "2a", 0, 0, 0], ["Y", "4i", 0, 0, 0.2], ["Y", "4i", 0, 0, 0.3961], ["O", "2d", 0.5, 0, 0.5], ["N", "4j", 0.5, 0, 0.0978], ["N", "4j", 0.5, 0, 0.3025]], "relaxed_in": "r²SCAN", "before_relaxation": {"source": "a calculated one from the Alexandria database", "space_group": "Immm", "cell": {"a": 3.466, "b": 4.896, "c": 17.341}, "sites": [["Y", "2a", 0, 0, 0], ["Y", "4i", 0, 0, 0.1999], ["Y", "4i", 0, 0, 0.3959], ["O", "2d", 0.5, 0, 0.5], ["N", "4j", 0.5, 0, 0.0981], ["N", "4j", 0.5, 0, 0.3024]]}}, "values": {"formation_energy_eV_per_atom": -2.247, "energy_above_hull_meV_per_atom": 5, "cohesive_energy_eV_per_atom": 6.51, "band_gap_eV": 0.0, "states_at_fermi_level_per_eV_per_atom": 0.14, "unenhanced_sommerfeld_coefficient_mJ_per_K2_per_mol_of_atoms": 0.32, "density_g_per_cm3": 5.93, "volume_Å3_per_atom": 14.47, "magnetic_order": "none", "dimensions_of_bonding": 3, "is_polar": false, "nearest_neighbours_Å": {"Y–N": 2.36, "Y–O": 2.43}, "neighbours": {"Y1": "4 N at 2.41 Å and 2 O at 2.43 Å [YN₄O₂ octahedron]", "Y2": "6 N (2 at 2.43, 2 at 2.46 and 2 at 2.47 Å) [YN₆ octahedron]", "Y3": "4 N (2 at 2.36 and 2 at 2.43 Å) and 2 O at 2.49 Å [YN₄O₂ octahedron, angles 88 to 94°]", "O": "6 Y (2 at 2.43 and 4 at 2.49 Å)", "N1": "6 Y (2 at 2.41, 2 at 2.43 and 2 at 2.46 Å)", "N2": "6 Y (2 at 2.36, 2 at 2.43 and 2 at 2.47 Å)"}, "shortest_distances_of_other_pairs_Å": {"Y–Y": 3.38}, "lowest_mixture_of_other_formulas": [{"formula": "Y6ON5", "space_group": "C2/m", "share_of_atoms": 0.96, "formation_energy_eV_per_atom": -2.211, "structure_is_from": "Alexandria"}, {"formula": "Y2O3", "space_group": "Ia-3", "share_of_atoms": 0.033, "formation_energy_eV_per_atom": -3.871, "structure_is_from": "the Materials Project"}, {"formula": "Y", "share_of_atoms": 0.007}], "energy_above_that_mixture_meV_per_atom": 5}, "notes_on_the_results": {"notes": ["Through their 2 O and 4 N, Y1 and Y3 each share edges with 12 Y, and corners with 6 Y (Y–O/N–Y 175 to 180°). Through its 6 N, Y2 shares edges with 12 Y, and corners with 6 Y (Y–N–Y 177 to 179°).", "The relaxed crystal is itself among the listed phases, one from Alexandria.", "No lower state came from starting with parallel spins."]}, "run_times": {"relaxation_and_ground_state": ["The learned potential PET-MAD, first guess at the structure, which DFT may not use (10 atoms): 10 s on 4 vCPUs (Intel Xeon).", "r²SCAN single point, 5 runs (10 atoms): from 6 s (64 k-points, spin-polarised) to 17 s (560 k-points) on 4 vCPUs (AMD EPYC), summing to 65 s.", "r²SCAN relaxation, 2 runs (10 atoms, 4 steps): 7 s (336 k-points) and 12 s (560 k-points) on 16 vCPUs (AMD EPYC).", "r²SCAN single point with band energies (10 atoms, 336 k-points, bands at 286 k-points): 11 s on 16 vCPUs (AMD EPYC).", "Together these used 13 vCPU-minutes."]}}